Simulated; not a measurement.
{"formula": "Sc8N5", "space_group": "R-3m", "property": "phonon spectrum", "method": {"name": "harmonic phonons by finite displacements in r²SCAN", "program": "The DFT code for the forces and phonopy 4.13 for the interpolation, with our own scripts for the force constants and sums", "known_error": "In our tests on crystals that r²SCAN makes metals without moments, the entropy at 298 K was typically 2% from the measured one and at worst 13% too low (13 crystals), the highest optical frequency at Γ, without any longitudinal shift, typically 4% and at worst 14% (14), and the zone's boundary wasn't tested."}, "notes": ["The force constants are from frozen waves at 8 distinct wavevectors, on a superlattice that is at least 12 Å across. The softest waves were calculated again with more k-points.", "The electrons are smeared by 0.15 eV, which weakens any anomaly that comes from the Fermi surface.", "The sums over the modes are given whether or not the crystal survives to each temperature, and leave out anharmonicity, thermal expansion and the electrons' part.", "The k-points can move a metal's low modes far: in our tests a denser mesh raised one by half in one metal, and made a large imaginary one real in another.", "An instability that the Fermi surface causes between the calculated wavevectors could be missed, as could a weak one to a uniform strain.", "The Debye temperature is that of a Debye spectrum with the same mean frequency, and can lie far from the usual one, which rests on the sound waves.", "The dispersion's lines are in the reciprocal axes of the conventional cell, and run from Γ up to the wave that doubles the primitive cell. A point with * is interpolated, which is least sure for the lowest branches, and can make a real mode imaginary.", "Wavevectors q are in the reciprocal axes of the conventional cell."], "structure": {"cell": {"a": 3.213, "c": 63.502}, "sites": [["Sc", "6c", 0, 0, 0.0593], ["Sc", "6c", 0, 0, 0.1895], ["Sc", "6c", 0, 0, 0.3137], ["Sc", "6c", 0, 0, 0.4388], ["N", "3a", 0, 0, 0], ["N", "6c", 0, 0, 0.1247], ["N", "6c", 0, 0, 0.3751]], "relaxed_in": "r²SCAN", "starting_structure": "a calculated one, made by putting other elements into a structure from the Materials Project or the Crystallography Open Database and relaxing it with the learned potential PET-OMat"}, "values": {"has_imaginary_modes": false, "highest_frequency_cm-1": 591, "optical_frequencies_at_gamma_cm-1": [43, 43, 54, 54, 105, 111, 111, 125, 182, 182, 201, 209, 209, 214, 214, 231, 231, 289, 313, 326, 381, 403, 412, 416, 450, 450, 454, 454, 474, 474, 474, 474, 480, 480, 499, 579], "frequencies_at_zone_boundary_cm-1": {"q = (0, 0, 3/2)": [22, 22, 29, 29, 56, 59, 59, 65, 111, 111, 144, 182, 182, 196, 208, 208, 214, 214, 231, 231, 293, 309, 327, 381, 402, 414, 416, 450, 450, 454, 454, 474, 474, 474, 474, 480, 480, 499, 579], "q = (0, 1/2, 1)": [209, 210, 215, 216, 219, 220, 224, 227, 229, 236, 239, 245, 249, 264, 266, 269, 275, 288, 318, 321, 322, 330, 339, 381, 423, 423, 448, 455, 457, 463, 471, 472, 474, 478, 500, 505, 540, 552, 591], "q = (1/2, 0, 1/2)": [210, 210, 212, 214, 221, 223, 224, 225, 229, 237, 238, 243, 249, 265, 265, 269, 275, 288, 317, 320, 326, 327, 339, 381, 423, 423, 448, 455, 457, 463, 471, 472, 474, 478, 500, 505, 540, 552, 591]}, "dispersion_cm-1": {"(ζ, 0, 0)": {"ζ = 0": [0, 0, 0, 43, 43, 54, 54, 105, 111, 111, 125, 182, 182, 201, 209, 209, 214, 214, 231, 231, 289, 313, 326, 381, 403, 412, 416, 450, 450, 454, 454, 474, 474, 475, 475, 480, 480, 499, 579], "ζ = 3/4": [125, 140, 141, 150, 157, 162, 173, 185, 202, 209, 212, 225, 227, 231, 235, 252, 258, 263, 274, 281, 308, 313, 319, 374, 420, 424, 428, 437, 449, 459, 471, 472, 478, 480, 482, 483, 499, 539, 552], "ζ = 3/2": [209, 210, 215, 216, 219, 220, 224, 227, 229, 236, 239, 245, 249, 264, 266, 269, 275, 288, 318, 321, 322, 330, 339, 381, 423, 423, 448, 455, 457, 463, 471, 472, 474, 478, 500, 505, 540, 552, 591]}, "(ζ, ζ, 0)": {"ζ = 0": [0, 0, 0, 43, 43, 54, 54, 105, 111, 111, 125, 182, 182, 201, 209, 209, 214, 214, 231, 231, 289, 313, 326, 381, 403, 412, 416, 450, 450, 454, 454, 474, 474, 475, 475, 480, 480, 499, 579], "ζ = 1/3*": [216, 216, 220, 222, 223, 223, 237, 242, 242, 246, 259, 261, 264, 264, 276, 277, 296, 299, 299, 301, 302, 325, 325, 349, 415, 415, 459, 459, 463, 489, 489, 494, 494, 494, 495, 524, 525, 539, 539], "ζ = 1/2": [209, 210, 215, 216, 219, 220, 224, 227, 229, 236, 239, 245, 249, 264, 266, 269, 275, 288, 318, 321, 322, 330, 339, 381, 423, 423, 448, 455, 457, 463, 471, 472, 474, 478, 500, 505, 540, 552, 591]}, "(0, 0, ζ)": {"ζ = 0": [0, 0, 0, 43, 43, 54, 54, 105, 111, 111, 125, 182, 182, 201, 209, 209, 214, 214, 231, 231, 289, 313, 326, 381, 403, 412, 416, 450, 450, 454, 454, 474, 474, 475, 475, 480, 480, 499, 579], "ζ = 3/4*": [13, 13, 30, 37, 37, 57, 57, 88, 111, 111, 136, 182, 182, 198, 208, 208, 214, 214, 231, 231, 291, 311, 327, 381, 403, 413, 416, 450, 450, 454, 454, 474, 474, 475, 475, 480, 480, 499, 579], "ζ = 3/2": [22, 22, 29, 29, 56, 59, 59, 65, 111, 111, 144, 182, 182, 196, 208, 208, 214, 214, 231, 231, 293, 309, 327, 381, 402, 414, 416, 450, 450, 454, 454, 474, 474, 474, 474, 480, 480, 499, 579]}}, "density_of_states": {"bin_width_cm-1": 40, "percent_of_modes": [0, 1, 2, 3, 7, 19, 14, 11, 4, 2, 7, 15, 10, 5, 1]}, "mean_frequency_cm-1": 333, "mean_frequency_by_element_cm-1": {"Sc": 254, "N": 458}, "debye_temperature_of_the_mean_frequency_K": 638, "widest_gap_cm-1": 10, "branch_groups": [{"branches": 23, "range_cm-1": [0, 339], "kinetic_energy_percent": {"Sc": 95}}, {"branches": 16, "range_cm-1": [349, 591], "kinetic_energy_percent": {"N": 87, "Sc": 13}}], "zero_point_energy_meV_per_atom": 61.8, "vibrational_free_energy_meV_per_atom": {"50 K": 62, "100 K": 61, "200 K": 54, "298 K": 39, "600 K": -43, "1000 K": -209}, "vibrational_entropy_J_per_K_mol_atoms": {"50 K": 0.4, "100 K": 3.0, "200 K": 10.8, "298 K": 18.0, "600 K": 33.4, "1000 K": 45.7}, "isochoric_heat_capacity_J_per_K_mol_atoms": {"50 K": 1.4, "100 K": 6.9, "200 K": 15.8, "298 K": 19.9, "600 K": 23.5, "1000 K": 24.4}, "isochoric_specific_heat_at_298_K_J_per_g_K": 0.603, "mean_on_site_force_constant_N_per_m": {"Sc": 187, "N": 179}, "rms_displacement_along_one_axis_at_298_K_Å": {"Sc": 0.064, "N": 0.069}, "rms_displacement_along_one_axis_at_0_K_Å": {"Sc": 0.041, "N": 0.054}, "rms_displacement_by_axis_at_298_K_Å": {"Sc": {"c": 0.065, "perpendicular to c": 0.064}, "N": {"c": 0.074, "perpendicular to c": 0.067}}}, "ground_state": {"method": "r²SCAN", "program": "dft", "energy_above_hull_meV_per_atom": 28, "magnetic_order": "none"}, "notes_on_the_results": {"notes": ["The zone's boundary is listed only where a wave doubles the cell. The softest mode there has 82% of its kinetic energy on Sc and 18% on N, and moves the atoms mostly perpendicular to c."]}, "run_times": {"this_property": ["r²SCAN single point (13 atoms, 512 k-points): 36 s on 4 vCPUs (Intel Xeon).", "r²SCAN single point, 103 runs: from 34 s (13 atoms, 1,568 k-points) to 6.5 min (52 atoms, 128 k-points) on 16 vCPUs, summing to 4.6 h.", "phonopy, phonon spectrum and thermal properties from given force constants (13 atoms): 2 s on 4 vCPUs (AMD EPYC).", "phonopy, phonon density of states from given force constants (13 atoms): 2 s on 4 vCPUs (AMD EPYC).", "phonopy, phonon dispersion from given force constants (13 atoms): 2 s on 4 vCPUs (AMD EPYC).", "Together these used 74 vCPU-hours."]}}